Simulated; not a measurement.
{"formula": "Sc2NiRh5B2", "space_group": "P4/mbm", "property": "plasma frequency and Fermi velocity", "method": {"name": "r²SCAN", "program": "The DFT code and BoltzTraP2 26.3.1", "known_error": "In our tests on 28 metals, its plasma frequencies missed the measured ones by 13% in the median and were mostly too high, most of all in the magnets Fe and FeSn, at 1.7 and 2.6 times the measured."}, "notes": ["BoltzTraP2 interpolated the bands from 220 irreducible k-points. The sums over the Fermi surface are at 300 K, without spin–orbit coupling. The plasma frequency is Drude's, unscreened. All electrons are taken to have one mean free path λ, which isn't calculated. Correlations that make electrons heavier are left out.", "These are the figures of the magnetic order that is given, and can change much with that order.", "The remaining notes are on the crystal's structure and ground state.", "r²SCAN can give a metal moments that are too large, or that the real one lacks, and can choose the wrong order."], "structure": {"cell": {"a": 9.222, "c": 3.036}, "sites": [["Sc", "4g", 0.1755, 0.6755, 0], ["Ni", "2a", 0, 0, 0], ["Rh", "2c", 0, 0.5, 0.5], ["Rh", "8j", 0.0707, 0.2152, 0.5], ["B", "4g", 0.3738, 0.8738, 0]], "relaxed_in": "r²SCAN", "starting_structure": "a calculated one from the Alexandria database"}, "values": {"plasma_frequency_eV": 3.19, "rms_fermi_velocity_1e5_m_per_s": 3.33, "resistivity_times_mean_free_path_1e-16_ohm_m2": 18.2, "lowest_plasma_frequency_eV": 2.35, "highest_plasma_frequency_eV": 4.4, "resistivity_times_mean_free_path_along_best_axis_1e-16_ohm_m2": 10.1, "resistivity_times_mean_free_path_along_worst_axis_1e-16_ohm_m2": 30.2, "spin_polarisation_of_current_percent": 44}, "ground_state": {"method": "r²SCAN", "program": "dft", "energy_above_hull_meV_per_atom": 24, "magnetic_order": "ferromagnetic"}, "notes_on_the_results": {"notes": ["The plasma frequency is 2.35 eV in the ab plane and 4.40 along c, with a root mean square of 3.19.", "The resistivity times λ is 30.2 × 10⁻¹⁶ Ω m² in the ab plane and 10.1 along c, with a harmonic mean of 18.2.", "The mean plasma frequency is 2.70 eV for the majority spin and 1.69 eV for the minority spin, which add in squares. In these sums the two spins have 0.21 and 0.24 states per eV and atom, with root-mean-square velocities of 4.13 and 2.42 × 10⁵ m/s. With one relaxation time, the current's spin polarisation is 44%, in favour of the majority spin."]}, "run_times": {"this_property": ["r²SCAN single point with band energies, 5 runs (20 atoms, 352 k-points, spin-polarised): from 20 s (bands at 96 k-points) to 1.9 min (bands at 320 k-points) on 16 vCPUs, summing to 5.9 min.", "BoltzTraP2, band interpolation and Boltzmann transport, 3 runs (20 atoms): from 4 s (26 bands, 45 irreducible k-points) to 6 s (28 bands, 220 irreducible k-points) on 4 vCPUs (Intel Xeon), summing to 15 s.", "Together these used 95 vCPU-minutes."]}}